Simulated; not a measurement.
{"formula": "Hg4BeSe5", "space_group": "I-4", "property": "shifts of the vibrations at Γ with pressure", "method": {"name": "harmonic modes at Γ, from force constants by displacements in r²SCAN+rVV10, in cells with 1% less and more volume, with the shape and atoms relaxed", "program": "The DFT code, with our own scripts for the modes and their slopes", "known_error": "In our tests on 14 insulators without moments, half of 62 measured slopes, all under 10 cm⁻¹ per GPa, were met within 0.4, and nine in ten within 1.1."}, "notes": ["A Grüneisen parameter is −d ln ν/d ln V, and a slope is that times the frequency over the bulk modulus, both at zero pressure and 0 K.", "Under 50 cm⁻¹ neither a Grüneisen parameter nor a slope counts as a value, since a small error in the forces can change them much.", "In our tests, two codes' Grüneisen parameters differed by up to 0.15 for lines above 170 cm⁻¹, and mostly by up to 0.4 for those from 90 to 150, and none under 90 was compared. For a line near 90 cm⁻¹ that pressure softens fast, they were −5.9 and −4.4.", "Polar modes are taken at their transverse frequencies.", "The values leave out spin–orbit coupling.", "The remaining notes are on the crystal's structure and ground state.", "With spin–orbit coupling a gap in r²SCAN+rVV10 is usually too narrow, so it needn't be nearer the real one than the gap without."], "caution": "The crystal's structure or ground state is in some doubt; see the notes after the results.", "structure": {"cell": {"a": 9.336, "c": 5.957}, "sites": [["Hg", "8g", 0.1011, 0.2874, 0.4983], ["Be", "2a", 0, 0, 0], ["Se", "2c", 0, 0.5, 0.25], ["Se", "8g", 0.0843, 0.8201, 0.789]], "relaxed_in": "r²SCAN+rVV10", "starting_structure": "a calculated one, made by putting other elements into a structure from the Materials Project or the Crystallography Open Database and relaxing it with the learned potential PET-OMat"}, "values": {"highest_mode_slope_cm-1_per_GPa": 15.8, "highest_mode_gruneisen_parameter": 2.02, "least_gruneisen_parameter_of_modes_from_50_cm-1": 0.5, "modes": [{"frequency_cm-1": 22, "symmetry": "A", "allowed_in": "Raman", "gruneisen_parameter": null, "slope_cm-1_per_GPa": null, "kinetic_energy_and_motion": "Hg 89%"}, {"frequency_cm-1": 25, "symmetry": "B", "allowed_in": "Raman and infrared", "gruneisen_parameter": null, "slope_cm-1_per_GPa": null, "kinetic_energy_and_motion": "Hg 86%"}, {"frequency_cm-1": 25, "symmetry": "E", "allowed_in": "Raman and infrared", "gruneisen_parameter": null, "slope_cm-1_per_GPa": null, "kinetic_energy_and_motion": "Hg 87%"}, {"frequency_cm-1": 27, "symmetry": "A", "allowed_in": "Raman", "gruneisen_parameter": null, "slope_cm-1_per_GPa": null, "kinetic_energy_and_motion": "Hg 85%"}, {"frequency_cm-1": 48, "symmetry": "E", "allowed_in": "Raman and infrared", "gruneisen_parameter": null, "slope_cm-1_per_GPa": null, "kinetic_energy_and_motion": "Hg 79%, Se 20%"}, {"frequency_cm-1": 51, "symmetry": "B", "allowed_in": "Raman and infrared", "gruneisen_parameter": 0.5, "slope_cm-1_per_GPa": 0.4, "kinetic_energy_and_motion": "Hg 83%, Se 16%"}, {"frequency_cm-1": 89, "symmetry": "A", "allowed_in": "Raman", "gruneisen_parameter": 1.1, "slope_cm-1_per_GPa": 1.7, "kinetic_energy_and_motion": "Hg 98%"}, {"frequency_cm-1": 110, "symmetry": "E", "allowed_in": "Raman and infrared", "gruneisen_parameter": 1.9, "slope_cm-1_per_GPa": 3.6, "kinetic_energy_and_motion": "Se 59%, Hg 39%; stretches Hg–Se"}, {"frequency_cm-1": 123, "symmetry": "B", "allowed_in": "Raman and infrared", "gruneisen_parameter": 2.3, "slope_cm-1_per_GPa": 4.9, "kinetic_energy_and_motion": "Se 58%, Hg 40%; stretches Hg–Se"}, {"frequency_cm-1": 158, "symmetry": "A", "allowed_in": "Raman", "gruneisen_parameter": 1.7, "slope_cm-1_per_GPa": 4.8, "kinetic_energy_and_motion": "Se 85%; turns BeSe₄ groups"}, {"frequency_cm-1": 160, "symmetry": "E", "allowed_in": "Raman and infrared", "gruneisen_parameter": 1.5, "slope_cm-1_per_GPa": 4.2, "kinetic_energy_and_motion": "Se 91%; turns BeSe₄ groups"}, {"frequency_cm-1": 160, "symmetry": "B", "allowed_in": "Raman and infrared", "gruneisen_parameter": 1.4, "slope_cm-1_per_GPa": 3.9, "kinetic_energy_and_motion": "Se 91%; stretches Hg–Se"}, {"frequency_cm-1": 165, "symmetry": "E", "allowed_in": "Raman and infrared", "gruneisen_parameter": 1.5, "slope_cm-1_per_GPa": 4.2, "kinetic_energy_and_motion": "Se 91%; stretches Hg–Se"}, {"frequency_cm-1": 171, "symmetry": "B", "allowed_in": "Raman and infrared", "gruneisen_parameter": 1.35, "slope_cm-1_per_GPa": 4.0, "kinetic_energy_and_motion": "Se 95%; bends BeSe₄ groups"}, {"frequency_cm-1": 177, "symmetry": "B", "allowed_in": "Raman and infrared", "gruneisen_parameter": 1.44, "slope_cm-1_per_GPa": 4.4, "kinetic_energy_and_motion": "Se 88%; bends BeSe₄ groups"}, {"frequency_cm-1": 186, "symmetry": "A", "allowed_in": "Raman", "gruneisen_parameter": 1.5, "slope_cm-1_per_GPa": 4.8, "kinetic_energy_and_motion": "Se 91%; bends BeSe₄ groups"}, {"frequency_cm-1": 187, "symmetry": "E", "allowed_in": "Raman and infrared", "gruneisen_parameter": 1.55, "slope_cm-1_per_GPa": 5.0, "kinetic_energy_and_motion": "Se 88%; stretches Hg–Se"}, {"frequency_cm-1": 191, "symmetry": "A", "allowed_in": "Raman", "gruneisen_parameter": 1.61, "slope_cm-1_per_GPa": 5.3, "kinetic_energy_and_motion": "Se 96%; stretches Be–Se symmetrically"}, {"frequency_cm-1": 436, "symmetry": "B", "allowed_in": "Raman and infrared", "gruneisen_parameter": 1.84, "slope_cm-1_per_GPa": 13.9, "kinetic_energy_and_motion": "Be 94%; stretches Be–Se antisymmetrically"}, {"frequency_cm-1": 451, "symmetry": "E", "allowed_in": "Raman and infrared", "gruneisen_parameter": 2.02, "slope_cm-1_per_GPa": 15.8, "kinetic_energy_and_motion": "Be 94%; stretches Be–Se antisymmetrically"}], "bulk_modulus_GPa": 58, "percent_change_of_axes_for_1_percent_of_volume": {"a": 0.36, "c": 0.28}}, "ground_state": {"method": "r²SCAN+rVV10", "program": "dft", "energy_above_hull_meV_per_atom": 35, "magnetic_order": "none"}, "notes_on_the_results": {"notes": ["A separate calculation of its harmonic spectrum, by frozen waves, found no imaginary mode at its own wavevectors.", "The remaining notes are on the crystal's structure and ground state.", "In r²SCAN+rVV10, a gap as narrow as this crystal's is often half the real one, or less."]}, "run_times": {"this_property": ["r²SCAN+rVV10 relaxation in a fixed cell, 5 runs (10 atoms, 160 k-points): from 8 s (1 step) to 17 s (4 steps) on 16 vCPUs (AMD EPYC), summing to 62 s.", "r²SCAN+rVV10 finite-difference Γ-point phonons with their ground state, 4 runs (10 atoms): from 4.1 min (160 k-points) to 10 min (640 k-points) on 16 vCPUs, summing to 30 min.", "Together these used 8.2 vCPU-hours."]}}